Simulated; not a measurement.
{"formula": "BaPd2InSi", "space_group": "P4/nmm", "property": "relaxed structure and formation energy", "method": {"name": "r²SCAN", "program": "dft", "known_error": "On alloys and other crystals with few anions or none in our tests, it missed measured formation enthalpies by 0.05 eV per atom and volumes by 1.5% on average. Its competing phases and elements may have used any of our builds. Put on one zero, their energies agreed within 0.13 meV per atom in nine of ten, but about one magnetic run in fifty ended in another state."}, "notes": ["The hull is built from a list of measured and predicted phases of these elements, in the same method. Most of those were relaxed by a learned potential and then loosely by DFT, which in a few left the potential's cell as it was.", "In our tests the cohesive energies of 22 transition metals missed by 0.4 eV per atom on average, and a compound carries its elements' errors in proportion.", "The states at the Fermi level are averaged over about 0.1 eV.", "A label such as Pd1 counts that element's sites, in the structure's order.", "Our list of phases has no other structure of this formula, so none was compared."], "structure": {"origin_choice": 2, "cell": {"a": 4.514, "c": 10.767}, "sites": [["Ba", "2c", 0.25, 0.25, 0.2364], ["Pd", "2a", 0.75, 0.25, 0], ["Pd", "2c", 0.25, 0.25, 0.6636], ["In", "2b", 0.75, 0.25, 0.5], ["Si", "2c", 0.25, 0.25, 0.8975]], "relaxed_in": "r²SCAN", "before_relaxation": {"source": "a guess, made by putting other elements into a known structure and scaling its cell", "space_group": "P4/nmm", "origin_choice": 2, "cell": {"a": 4.591, "c": 10.499}, "sites": [["Ba", "2c", 0.25, 0.25, 0.2427], ["Pd", "2a", 0.75, 0.25, 0], ["Pd", "2c", 0.25, 0.25, 0.6336], ["In", "2b", 0.75, 0.25, 0.5], ["Si", "2c", 0.25, 0.25, 0.8832]]}}, "values": {"formation_energy_eV_per_atom": -0.696, "energy_above_hull_meV_per_atom": 38, "cohesive_energy_eV_per_atom": 4.16, "band_gap_eV": 0.0, "states_at_fermi_level_per_eV_per_atom": 0.66, "unenhanced_sommerfeld_coefficient_mJ_per_K2_per_mol_of_atoms": 1.56, "density_g_per_cm3": 7.46, "volume_Å3_per_atom": 21.94, "magnetic_order": "none", "dimensions_of_bonding": 3, "is_polar": false, "nearest_neighbours_Å": {"Pd–Si": 2.51, "Pd–In": 2.86, "Ba–Pd": 3.37}, "neighbours": {"Ba": "8 Pd (4 at 3.37 and 4 at 3.40 Å), 4 Si at 3.50 Å and 4 In at 3.63 Å [1 more Si at 3.65 Å]", "Pd1": "4 Si at 2.51 Å, 4 Pd at 3.19 Å and 4 Ba at 3.40 Å", "Pd2": "1 Si at 2.52 Å, 4 In at 2.86 Å and 4 Ba at 3.37 Å", "In": "4 Pd at 2.86 Å, 4 In at 3.19 Å and 4 Ba at 3.63 Å [distorted cuboctahedron]", "Si": "5 Pd (4 at 2.51 and 1 at 2.52 Å) and 4 Ba at 3.50 Å [1 more Ba at 3.65 Å]"}, "shortest_distances_of_other_pairs_Å": {"Si–Si": 3.88}, "lowest_mixture_of_other_formulas": [{"formula": "BaPd2Si2", "space_group": "C2/c", "share_of_atoms": 0.5, "formation_energy_eV_per_atom": -0.771, "structure_is_by_analogy": true}, {"formula": "BaPd3In2", "space_group": "P6mm", "share_of_atoms": 0.3, "formation_energy_eV_per_atom": -0.707, "structure_is_from": "our own calculations"}, {"formula": "BaPdIn2", "space_group": "Cmcm", "share_of_atoms": 0.2, "formation_energy_eV_per_atom": -0.685, "structure_is_from": "the Materials Project"}], "energy_above_that_mixture_meV_per_atom": 38}, "notes_on_the_results": {"notes": ["DFT reaches this structure both by itself and after a learned potential has taken the relaxation's first steps. No distortion of lower symmetry was looked for, except any that an order of spins or orbitals brings, so the crystal may be unstable against one.", "The formation energy is relative to bcc Ba, fcc Pd (ferromagnetic in r²SCAN, unlike the real metal; the moments lower that metal by about 10 meV per Pd atom), tetragonal In and diamond Si.", "No lower state came from starting with parallel spins."]}, "run_times": {"relaxation_and_ground_state": ["The learned potential PET-MAD, first guess at the structure, which DFT may not use (10 atoms): 9 s on 4 vCPUs (AMD EPYC).", "r²SCAN single point, 6 runs (10 atoms): from 8 s (144 k-points, light settings) to 15 s (384 k-points) on 4 vCPUs (AMD EPYC), summing to 74 s.", "r²SCAN relaxation, 2 runs (10 atoms, 5 steps): 11 s (192 k-points) and 15 s (384 k-points) on 16 vCPUs (AMD EPYC).", "r²SCAN relaxation (10 atoms, 72 k-points, spin-polarised, 5 steps): 19 s on 4 vCPUs (AMD EPYC).", "r²SCAN single point with band energies (10 atoms, 196 k-points, bands at 121 k-points): 13 s on 16 vCPUs (AMD EPYC).", "Together these used 17 vCPU-minutes."]}}